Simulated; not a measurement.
{"formula": "NaV2AsO8", "space_group": "C2/m", "property": "band gap", "method": {"name": "HSE06, without phonons or spin–orbit coupling, but for the values that name the coupling", "program": "dft", "known_error": "In our tests on 25 oxides of early transition metals to which it gave 2 to 4 eV, HSE06 missed the measured gap, mostly an edge of absorption, by 0.4 eV on average, and was usually too wide."}, "notes": ["HSE06's band edges were sought on its k-mesh, at points where the ground state's bands lie at or near their edges, and where its own levels pointed to a narrower gap. So a place that symmetry doesn't fix is usually taken from those bands, and is only rough.", "Coordinates of k are in the reciprocal axes of the conventional cell."], "structure": {"cell": {"a": 8.372, "b": 5.484, "c": 6.744, "beta": 89.41}, "sites": [["Na", "2a", 0, 0, 0], ["V", "4i", 0.3628, 0, 0.2828], ["As", "2c", 0, 0, 0.5], ["O", "4i", 0.2156, 0, 0.4615], ["O", "4i", 0.2902, 0, 0.0644], ["O", "8j", 0.0205, 0.2304, 0.6929]], "relaxed_in": "r²SCAN", "starting_structure": "a calculated one from the Alexandria database"}, "values": {"band_gap_eV": 3.99, "gap_type": "indirect", "valence_top_at": "zone-boundary point k = (0, 0, 0.5)", "conduction_bottom_at": "near k = (0.1, 0.6, −0.08)", "least_direct_gap_eV": 4.33, "least_direct_gap_at": "near k = (1, 0.2, 0)", "band_gap_with_spin_orbit_eV": 3.99}, "ground_state": {"method": "r²SCAN", "program": "dft", "energy_above_hull_meV_per_atom": 15, "band_gap_eV": 2.78, "magnetic_order": "none"}, "notes_on_the_results": {"notes": ["Spin–orbit coupling doesn't change the gap in r²SCAN on this structure, and so is taken not to change HSE06's."]}, "run_times": {"this_property": ["HSE06 single point with band energies (12 atoms, 75 k-points, bands at 8 k-points): 28 s on 16 vCPUs (Intel Xeon).", "r²SCAN+SOC single point with band energies (12 atoms, 60 k-points, with a search for the band edges over many further k-points): 17 s on 16 vCPUs (Intel Xeon).", "Together these used 12 vCPU-minutes.", "Of these, the runs added for a study of the band edges with spin–orbit coupling (methods run: r²SCAN+SOC) used 4.5 vCPU-minutes.", "A calculation may also rest on runs that weren't added for it."]}}